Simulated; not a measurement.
{"material": "amorphous GeSe", "nominal_atomic_percent": {"Ge": 50.0, "Se": 50.0}, "how_its_cells_were_made": "A learned potential (a NEP) cooled 6 melts of about 100 atoms (starting temperature 1200 K) at 0.7 K/ps, under 0.3 GPa, and another, PET-MAD, annealed them. VASP, in r²SCAN+rVV10 without spin, then relaxed each glass's atoms and volume at 0 K. The melts were cooled under a load, which was chosen to bring six trial glasses near their measured densities. So fast a quench leaves more disorder than a real glass has, and the composition may really crystallise or unmix.", "cell": "Number 6 of 6. One cell's values scatter about the glass's.", "atoms_in_the_cell": {"Ge": 50, "Se": 50}, "structure": {"method": "A learned potential's quench, last relaxed in r²SCAN+rVV10 by our DFT code.", "cubic_cell_side_angstrom": 13.855, "positions_angstrom": {"Ge": [[12.58, 7.94, 3.52], [5.81, 6.22, 6.35], [6.03, 8.35, 9.23], [1.27, 10.56, 12.11], [10.11, 1.4, 7.27], [12.11, 7.69, 13.26], [6.72, 3.0, 11.93], [10.38, 11.88, 9.51], [1.81, 4.88, 8.78], [2.27, 7.53, 2.09], [9.03, 3.48, 11.13], [3.56, 12.08, 5.6], [1.53, 13.72, 13.07], [11.73, 0.96, 3.92], [1.78, 3.22, 11.86], [11.92, 3.62, 9.64], [8.0, 9.53, 1.24], [8.53, 5.64, 9.83], [0.71, 0.75, 8.99], [6.25, 9.81, 12.05], [10.34, 9.15, 0.49], [1.46, 9.67, 3.46], [0.86, 2.26, 1.96], [11.66, 13.77, 1.69], [8.86, 8.87, 7.04], [6.68, 11.54, 8.23], [1.48, 0.17, 3.17], [13.1, 11.86, 1.22], [9.85, 2.6, 0.7], [3.99, 4.03, 3.58], [9.71, 5.23, 7.65], [12.03, 4.86, 6.43], [0.05, 6.3, 2.25], [7.44, 11.91, 0.8], [0.42, 11.01, 7.89], [4.12, 5.01, 0.14], [11.92, 9.93, 2.17], [13.85, 4.08, 3.37], [6.31, 2.48, 0.51], [9.61, 13.04, 0.35], [9.39, 8.98, 4.54], [11.71, 9.22, 9.51], [3.43, 1.92, 10.53], [13.36, 7.97, 5.96], [7.36, 11.87, 4.13], [8.97, 7.22, 11.8], [1.51, 11.8, 2.08], [1.87, 6.69, 5.39], [7.9, 3.7, 4.91], [2.57, 3.09, 0.39]], "Se": [[13.33, 12.28, 12.65], [2.63, 12.05, 7.82], [11.43, 7.11, 10.99], [5.8, 12.52, 2.38], [12.65, 5.56, 0.33], [7.99, 9.25, 10.37], [3.42, 0.37, 4.52], [12.89, 1.68, 0.5], [5.44, 3.74, 5.65], [4.15, 1.31, 0.52], [8.38, 3.05, 7.36], [13.72, 0.21, 4.97], [7.19, 9.15, 3.5], [1.33, 4.25, 5.35], [9.1, 11.37, 7.32], [6.37, 12.1, 12.5], [9.15, 4.7, 13.29], [12.27, 2.47, 7.37], [3.13, 7.09, 13.75], [3.92, 6.54, 3.71], [2.96, 6.61, 7.61], [11.18, 7.96, 7.4], [7.85, 1.65, 2.05], [13.59, 2.14, 10.99], [11.55, 3.37, 3.81], [13.67, 10.4, 5.69], [3.65, 9.98, 4.52], [10.47, 11.02, 3.73], [1.81, 5.45, 11.08], [6.23, 5.94, 8.96], [9.54, 0.93, 12.62], [5.78, 9.41, 7.17], [10.21, 11.04, 12.81], [4.36, 9.16, 10.73], [2.4, 13.54, 10.65], [0.29, 8.88, 13.72], [5.87, 12.69, 6.09], [5.1, 4.78, 11.85], [2.84, 11.68, 0.08], [13.32, 5.44, 8.6], [2.76, 2.7, 8.3], [8.29, 6.1, 5.81], [9.69, 0.46, 9.36], [5.68, 1.32, 10.49], [12.67, 12.67, 8.54], [5.89, 4.6, 1.7], [0.35, 9.14, 9.36], [10.32, 7.11, 3.33], [9.85, 0.26, 5.21], [6.42, 8.28, 13.83]]}}, "density": {"method": "The volume that VASP's r²SCAN+rVV10 gave after the learned potential's quench.", "known_error": "It was about 4% under the measured density in 32 chalcogenide glasses and films.", "g_per_cm3": 4.73}, "thermal_conductivity": {"method": "Calculated by the harmonic theory of Allen and Feldman, in r²SCAN+rVV10 without spin, by our plane-wave PAW DFT code. That relaxed the cell's atoms again at its volume, to 0.003 eV/Å, and found its force constants by perturbation theory, at 300 eV and Γ. They were interpolated to 4×4×4 wavevectors, with the long-ranged forces of the Born charges. A mode's diffusivity sums its couplings to the others by the heat flux, and we gave that sum's delta function a Gaussian's standard deviation of 0.43 meV, which is four spacings of the lower half of the modes. The modes have Bose–Einstein statistics, and the structure is frozen at every temperature. Anharmonicity, the long free paths of sound waves, any electrons' heat and a film's interfaces are left out.", "known_error": "It usually reads low, and it failed its check on changes. For about 35 chalcogenide glasses and films at room temperature, it gave a median of about 0.75 of the measured value, and 0.6 to 1.15 for eight in ten. Most bulk selenides read about 0.7, as did Ge₂Sb₂Te₅, the best-measured film, while one laboratory's films and two Te-rich glasses mostly read high. It followed the changes among bulk Ge–Ga–Se glasses, but among like tellurides it did worse than assuming none. Other temperatures are unchecked, and many such glasses soften or crystallise below 600 K.", "at_300_k_w_per_m_k": 0.192, "along_x_y_and_z_at_300_k_w_per_m_k": [0.178, 0.192, 0.205], "by_temperature_w_per_m_k": {"100 K": 0.167, "150 K": 0.181, "200 K": 0.187, "250 K": 0.19, "300 K": 0.192, "400 K": 0.194, "500 K": 0.194, "600 K": 0.195}}, "dielectric_response": {"method": "Perturbation theory in r²SCAN+rVV10 by our DFT code, on one shifted k-point, with the ions' part from the harmonic modes at Γ. One soft mode can dominate that part in a cell.", "known_error": "These weren't checked against measurements, and defect levels in a quenched cell's gap can inflate them. In 99 chalcogenide cells the electronic constant was a median 6% above that of a method in VASP, and the static one 9%. In this cell, the program warned that the k-points may be too few for this response.", "electronic_dielectric_constant": 11.4, "static_dielectric_constant": 18.8, "mean_born_charges_e": {"Ge": 1.87, "Se": -1.87}}, "run_times": ["r²SCAN+rVV10 relaxation, perturbation theory with a field and Allen–Feldman sums in our DFT code (100 atoms): 1,097 s on 16 vCPUs (AMD EPYC)."]}